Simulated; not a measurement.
{"formula": "Pb(IO3)2", "space_group": "P2_1/c", "property": "spin–orbit splittings at the band edges", "method": {"name": "r²SCAN with spin–orbit coupling", "program": "dft", "known_error": "In our tests on 11 semiconductors with no atom heavier than tellurium, r²SCAN's split-off energies were typically 5% under the measured ones (in Carrier and Wei, arXiv:cond-mat/0403409), while its gaps are usually too narrow, and its spin splittings have had only one test against measurement (Sakano et al., arXiv:1205.3005)."}, "notes": ["The bands, and so the gap, were made self-consistent with spin–orbit coupling, with no atom moved.", "The crystal has an inversion, which with time reversal keeps every level twofold, so no band's spins are split.", "Coordinates of k are in the reciprocal axes of the conventional cell.", "The remaining notes are on the crystal's structure and ground state.", "The gap in r²SCAN is typically 20 to 30% too narrow, by our tests.", "With spin–orbit coupling a gap in r²SCAN is usually too narrow, so it needn't be nearer the real one than the gap without."], "caution": "The crystal's structure or ground state is in some doubt; see the notes after the results.", "structure": {"cell": {"a": 6.947, "b": 13.269, "c": 7.148, "beta": 116.77}, "sites": [["Pb", "4e", 0.0281, 0.1299, 0.3396], ["I", "4e", 0.3337, 0.6178, 0.8784], ["I", "4e", 0.337, 0.116, 0.972], ["O", "4e", 0.0845, 0.1679, 0.9501], ["O", "4e", 0.1491, 0.5566, 0.9608], ["O", "4e", 0.2685, 0.5175, 0.4461], ["O", "4e", 0.2959, 0.7477, 0.9284], ["O", "4e", 0.3116, 0.1461, 0.7134], ["O", "4e", 0.4175, 0.0943, 0.3815]], "relaxed_in": "r²SCAN", "starting_structure": "a calculated one from the Materials Cloud three-dimensional crystals database, as copied in the data set Massive Atomic Diversity"}, "values": {"r²SCAN_gap_without_the_coupling_eV": 3.72, "r²SCAN_gap_with_the_coupling_eV": 3.51, "valence_top_at": "near k = (0.25, 0, 0.08)", "conduction_bottom_at": "near k = (0.38, 0.5, 0.08)", "valence_spin_splitting_meV": 0, "valence_spin_splitting_coefficient_α_eV_Å": 0, "conduction_spin_splitting_meV": 0, "conduction_spin_splitting_coefficient_α_eV_Å": 0}, "ground_state": {"method": "r²SCAN", "program": "dft", "energy_above_hull_meV_per_atom": 0, "magnetic_order": "none"}, "notes_on_the_results": {"notes": ["Without the coupling, neither edge is a threefold level that lies clear of the other bands, so no split-off energy is given.", "The remaining notes are on the crystal's structure and ground state.", "The ground state's band edges weren't searched for again with spin–orbit coupling, so its gap with that may be too wide."]}, "run_times": {"this_property": ["r²SCAN+SOC single point with band energies (36 atoms, 18 k-points, with a search for the band edges over many further k-points): 76 s on 16 vCPUs (Intel Xeon)."]}}